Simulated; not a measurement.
{"formula": "LiBeSb", "space_group": "P6_3mc", "property": "Seebeck coefficient against doping and temperature", "of": {"carriers": "holes"}, "method": {"name": "Boltzmann equation at a constant relaxation time, on HSE06's bands with spin–orbit coupling, as our own script fitted them to its levels and r²SCAN's", "program": "The DFT code and BoltzTraP2 26.3.1", "known_error": "In our tests on 16 doped crystals with gaps under 1 eV in r²SCAN, it missed 66 measured coefficients by 20 μV/K in the median, and nine in ten by under 70."}, "notes": ["Each mass is that of one parabolic band with as many holes and the same conductivity or Seebeck coefficient.", "The values without an axis are for grains of all orientations side by side.", "While one sign of carrier conducts, the coefficient depends on how the relaxation time changes with energy, and not on its length. The second set of values has scattering in proportion to the density of states, which in doped crystals missed measurements by more, nearly always falling short, and sometimes had the wrong sign.", "Doping only moves the Fermi level in the static crystal's bands, which is crude at 10²¹ per cm³. Phonon drag and polarons are left out, and whether the crystal can be so doped or so heated isn't calculated.", "The remaining notes are on the crystal's structure and ground state.", "A real form can lie above another if it is made at high pressure or temperature. DFT can also misrank two forms, as r²SCAN puts rutile above anatase, and hcp Co above bcc.", "With spin–orbit coupling a gap in r²SCAN is usually too narrow, so it needn't be nearer the real one than the gap without."], "caution": "Some of these results are doubtful; see the notes after them.", "values": {"net_doping_per_cm3": [1e+18, 1e+19, 1e+20, 1e+21], "seebeck_coefficient_microvolt_per_K": {"300 K": [353, 182, 69, null], "600 K": [476, 285, 125, null], "900 K": [533, 345, 168, null]}, "seebeck_coefficient_with_scattering_by_density_of_states_microvolt_per_K": {"300 K": [273, 106, 41, null], "600 K": [391, 205, 78, null], "900 K": [460, 269, 111, null]}, "seebeck_coefficient_by_axis_microvolt_per_K": {"a": {"300 K": [382, 209, 75, null], "600 K": [500, 306, 132, null], "900 K": [544, 360, 175, null]}, "c": {"300 K": [334, 162, 62, null], "600 K": [454, 264, 114, null], "900 K": [521, 328, 157, null]}}, "conductivity_over_relaxation_time_1e18_per_ohm_m_s": {"300 K": [0.099, 0.91, 7.9, null], "600 K": [0.086, 0.84, 7.8, null], "900 K": [0.081, 0.79, 7.5, null]}, "conductivity_over_relaxation_time_by_axis_1e18_per_ohm_m_s": {"a": {"300 K": [0.059, 0.6, 6.7, null], "600 K": [0.063, 0.64, 6.6, null], "900 K": [0.065, 0.64, 6.5, null]}, "c": {"300 K": [0.18, 1.6, 10, null], "600 K": [0.13, 1.2, 10, null], "900 K": [0.11, 1.1, 9.5, null]}}, "undoped_seebeck_coefficient_microvolt_per_K": {"600 K": -28, "900 K": -51}, "undoped_seebeck_coefficient_with_scattering_by_density_of_states_microvolt_per_K": {"600 K": 737, "900 K": 493}, "undoped_seebeck_coefficient_by_axis_microvolt_per_K": {"a": {"600 K": -380, "900 K": -268}, "c": {"600 K": 772, "900 K": 505}}, "undoped_conductivity_over_relaxation_time_1e18_per_ohm_m_s": {"600 K": 0.00014, "900 K": 0.01}, "undoped_conductivity_over_relaxation_time_by_axis_1e18_per_ohm_m_s": {"a": {"600 K": 0.00015, "900 K": 0.011}, "c": {"600 K": 0.00013, "900 K": 0.0088}}, "undoped_carriers_of_each_sign_per_cm3": {"600 K": 880000000000000.0, "900 K": 6.8e+16}, "fermi_level_below_the_valence_band_top_eV": {"300 K": [-0.04, 0.04, 0.18, null], "600 K": [-0.14, -0.02, 0.16, null], "900 K": [-0.28, -0.09, 0.13, null]}, "conductivity_mass_in_electron_masses": {"300 K": [0.28, 0.31, 0.36, null], "600 K": [0.33, 0.34, 0.36, null], "900 K": [0.35, 0.36, 0.38, null]}, "seebeck_mass_in_electron_masses": {"300 K": [0.33, 0.38, 0.51, null], "600 K": [0.44, 0.45, 0.51, null], "900 K": [0.48, 0.49, 0.52, null]}, "highest_power_factor_over_relaxation_time_1e10_W_per_m_K2_s": {"300 K": 4.0, "600 K": 12, "900 K": 22}, "doping_at_that_power_factor_per_cm3": {"300 K": 5e+19, "600 K": 1e+20, "900 K": 2e+20}, "seebeck_coefficient_at_that_power_factor_microvolt_per_K": {"300 K": 95, "600 K": 122, "900 K": 132}, "with_a_coefficient_of_at_least_100_microvolt_per_K": {"highest_power_factor_over_relaxation_time_1e10_W_per_m_K2_s": {"300 K": 4.0}, "doping_at_that_power_factor_per_cm3": {"300 K": 5e+19}, "seebeck_coefficient_at_that_power_factor_microvolt_per_K": {"300 K": 101}}, "gap_of_these_bands_eV": 1.12}, "structure": {"cell": {"a": 4.162, "c": 6.768}, "sites": [["Li", "2a", 0, 0, 0], ["Be", "2b", "1/3", "2/3", 0.1484], ["Sb", "2b", "1/3", "2/3", 0.7649]], "relaxed_in": "r²SCAN", "starting_structure": "a measured one from the Crystallography Open Database"}, "ground_state": {"method": "r²SCAN", "program": "dft", "energy_above_hull_meV_per_atom": 15, "magnetic_order": "none"}, "notes_on_the_results": {"notes": ["The bands are r²SCAN's, corrected by a fit to HSE06's own levels at 58 k-points. Near the edges the fit misses a point that is left out of it by about 2 meV, on average.", "The bands have a gap of 1.12 eV, against a gap of 0.94 eV in r²SCAN with spin–orbit coupling.", "Within 0.3 eV of their top, the valence bands have maxima at Γ (one valley) and at Γ (one valley, 0.07 eV lower).", "The sums count the calculated bands' states within 1.2 eV of the band edges, with BoltzTraP2's limit on the Fermi function's argument (fd._FD_XMAX) set to 60. For the second set, our script finds the mean squared velocity at each energy in bins of 0.005 meV, on up to eight randomly shifted k-meshes.", "BoltzTraP2 interpolated the bands from 251 k-points that symmetry leaves distinct, and misses further points near the edges by about 1 meV. As a check, the sums were repeated with those further points in the interpolation, with other random shifts. That changes the given tables of Seebeck coefficients and conductivities by 2% or less, with a coefficient's size taken as at least 86 μV/K and at most 500.", "The undoped values hang on the gap, and the coefficient above all on the assumption that electrons and holes have the same relaxation time. At 600 and 900 K the two sets disagree even in its sign, so the bands alone don't settle it. At 600 and 900 K they hold only for a perfect crystal, since a real one's defects can outnumber so few carriers. At 300 K so few carriers cross the gap that they aren't given.", "A null Seebeck coefficient at one doping is where the Fermi level would lie over 0.5 eV beyond the gap, which wasn't calculated.", "The highest power factor is sought among the dopings of 10¹⁷ to 10²¹ per cm³ that give the coefficient the carriers' own sign, and leave the Fermi level within 0.5 eV of the gap. At 300 K its coefficient is under 100 μV/K in size, so the carriers' own conduction of heat would leave a poor thermoelectric.", "The remaining notes are on the crystal's structure and ground state.", "The crystal lies 15 meV per atom above another structure of this formula, one from the Materials Project in space group F-43m.", "Without spin–orbit coupling, a narrow gap in r²SCAN of a compound of Sb, Te, Hg or Tl can be too wide as well as too narrow."]}, "run_times": {"this_property": ["r²SCAN+SOC single point with band energies, 3 runs (6 atoms, 144 k-points): from 11 s (bands at 3 k-points) to 29 s (bands at 48 k-points) on 4 vCPUs (Intel Xeon), summing to 55 s.", "r²SCAN+SOC single point with band energies, 2 runs (6 atoms, 144 k-points): 11 s (bands at 112 k-points) and 21 s (bands at 144 k-points) on 16 vCPUs.", "Gaussian-process model of a hybrid's correction to the bands, 3 runs: 1 to 2 s each on 4 vCPUs (AMD EPYC), summing to 5 s.", "HSE06+SOC single point with band energies, 2 runs (6 atoms, 75 k-points, light settings): 53 s (bands at 28 k-points) and 1.9 min (bands at 20 k-points) on 16 vCPUs.", "BoltzTraP2, band interpolation and Boltzmann transport, 2 runs (6 atoms, 14 bands): 45 s (251 irreducible k-points) and 55 s (291 irreducible k-points) on 4 vCPUs (AMD EPYC).", "BoltzTraP2, band interpolation and search for valleys (6 atoms, 14 bands, 251 irreducible k-points): 19 s on 4 vCPUs (AMD EPYC).", "Together these used 65 vCPU-minutes."]}}